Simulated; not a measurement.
{"formula": "Tl2AgI3", "space_group": "R-3", "property": "infrared spectrum", "method": {"name": "r²SCAN+rVV10, from the harmonic vibrations at Γ and the Born charges, with the response to a field in r²SCAN", "program": "dft", "known_error": "In our tests of r²SCAN on 200 measured infrared and Raman lines of 41 crystals, half of the frequencies were within 1.6% and nine in ten within 7%, soft ones worst, but no intensity was compared with a measurement."}, "notes": ["By symmetry, the optical modes are 8Ag + 8Eg, seen in Raman spectra alone; and 9Au + 9Eu, seen in infrared spectra alone.", "Only a few kinds of bond are examined in naming a mode's motion, so it may also stretch others.", "The lines are at their harmonic, transverse frequencies. Stability away from Γ wasn't calculated. Intensities are areas, averaged over directions and for a mole of the formula as it's written. A relative one has the largest as 100, and is null where symmetry forbids the line. Brackets give the direction of the field that is absorbed. Only the main shares of the kinetic energy are given.", "The values leave out spin–orbit coupling.", "The remaining notes are on the crystal's structure and ground state.", "r²SCAN+rVV10 puts Cu's and Ag's filled d levels too high, so such a compound's gap is typically 1 to 2 eV too narrow, and can close.", "With spin–orbit coupling a gap in r²SCAN+rVV10 is usually too narrow, so it needn't be nearer the real one than the gap without."], "caution": "The crystal's structure or ground state is in some doubt; see the notes after the results.", "structure": {"cell": {"a": 10.412, "c": 19.757}, "sites": [["Tl", "18f", 0.032, 0.4059, 0.076], ["Ag", "3a", 0, 0, 0], ["Ag", "6c", 0, 0, 0.1567], ["I", "3b", 0, 0, 0.5], ["I", "6c", 0, 0, 0.2973], ["I", "18f", 0.0032, 0.2478, 0.9104]], "relaxed_in": "r²SCAN+rVV10", "starting_structure": "a measured one from the Crystallography Open Database"}, "values": {"infrared_active_lines": 18, "strongest_line_cm-1": 55, "its_intensity_km_per_mol": 166, "total_intensity_km_per_mol": 436, "highest_polar_longitudinal_frequency_cm-1": 134, "lines": [{"frequency_cm-1": 27, "symmetry": "Eu (⊥ c)", "relative_intensity": 5, "raman_active": false, "kinetic_energy": "Tl 80%"}, {"frequency_cm-1": 28, "symmetry": "Eg", "relative_intensity": null, "raman_active": true, "kinetic_energy": "Tl 36%, I 32%, Ag 32%"}, {"frequency_cm-1": 29, "symmetry": "Au (∥ c)", "relative_intensity": 0, "raman_active": false, "kinetic_energy": "Tl 85%"}, {"frequency_cm-1": 31, "symmetry": "Eg", "relative_intensity": null, "raman_active": true, "kinetic_energy": "Tl 75%"}, {"frequency_cm-1": 31, "symmetry": "Eu (⊥ c)", "relative_intensity": 3, "raman_active": false, "kinetic_energy": "Tl 58%, Ag 31%"}, {"frequency_cm-1": 31, "symmetry": "Ag", "relative_intensity": null, "raman_active": true, "kinetic_energy": "Tl 95%"}, {"frequency_cm-1": 35, "symmetry": "Eg", "relative_intensity": null, "raman_active": true, "kinetic_energy": "Tl 78%, I 16%"}, {"frequency_cm-1": 36, "symmetry": "Ag", "relative_intensity": null, "raman_active": true, "kinetic_energy": "Tl 75%, I 16%"}, {"frequency_cm-1": 37, "symmetry": "Au (∥ c)", "relative_intensity": 3, "raman_active": false, "kinetic_energy": "I 35%, Tl 33%, Ag 31%"}, {"frequency_cm-1": 38, "symmetry": "Eu (⊥ c)", "relative_intensity": 7, "raman_active": false, "kinetic_energy": "Ag 65%, I 21%"}, {"frequency_cm-1": 41, "symmetry": "Ag", "relative_intensity": null, "raman_active": true, "kinetic_energy": "I 48%, Ag 37%, Tl 15%", "motion": "bends Ag₃I₈ groups"}, {"frequency_cm-1": 42, "symmetry": "Au (∥ c)", "relative_intensity": 1, "raman_active": false, "kinetic_energy": "Tl 67%, I 24%"}, {"frequency_cm-1": 43, "symmetry": "Eg", "relative_intensity": null, "raman_active": true, "kinetic_energy": "Tl 67%, I 25%"}, {"frequency_cm-1": 45, "symmetry": "Eu (⊥ c)", "relative_intensity": 31, "raman_active": false, "kinetic_energy": "Tl 48%, I 28%, Ag 24%"}, {"frequency_cm-1": 46, "symmetry": "Au (∥ c)", "relative_intensity": 21, "raman_active": false, "kinetic_energy": "I 37%, Tl 35%, Ag 28%"}, {"frequency_cm-1": 50, "symmetry": "Ag", "relative_intensity": null, "raman_active": true, "kinetic_energy": "Tl 85%"}, {"frequency_cm-1": 55, "symmetry": "Eu (⊥ c)", "relative_intensity": 100, "raman_active": false, "kinetic_energy": "I 58%, Tl 32%"}, {"frequency_cm-1": 56, "symmetry": "Eg", "relative_intensity": null, "raman_active": true, "kinetic_energy": "I 84%"}, {"frequency_cm-1": 61, "symmetry": "Au (∥ c)", "relative_intensity": 49, "raman_active": false, "kinetic_energy": "Ag 55%, I 38%", "motion": "stretches Ag–I antisymmetrically"}, {"frequency_cm-1": 62, "symmetry": "Au (∥ c)", "relative_intensity": 0, "raman_active": false, "kinetic_energy": "I 78%, Tl 19%", "motion": "bends Ag₃I₈ groups"}, {"frequency_cm-1": 65, "symmetry": "Eg", "relative_intensity": null, "raman_active": true, "kinetic_energy": "I 69%, Tl 29%"}, {"frequency_cm-1": 65, "symmetry": "Ag", "relative_intensity": null, "raman_active": true, "kinetic_energy": "I 77%, Tl 23%", "motion": "turns Ag₃I₈ groups"}, {"frequency_cm-1": 66, "symmetry": "Eu (⊥ c)", "relative_intensity": 6, "raman_active": false, "kinetic_energy": "I 89%", "motion": "bends Ag₃I₈ groups"}, {"frequency_cm-1": 68, "symmetry": "Eu (⊥ c)", "relative_intensity": 7, "raman_active": false, "kinetic_energy": "I 79%, Tl 15%"}, {"frequency_cm-1": 75, "symmetry": "Eg", "relative_intensity": null, "raman_active": true, "kinetic_energy": "I 89%", "motion": "bends Ag₃I₈ groups"}, {"frequency_cm-1": 75, "symmetry": "Au (∥ c)", "relative_intensity": 2, "raman_active": false, "kinetic_energy": "I 90%"}, {"frequency_cm-1": 81, "symmetry": "Eu (⊥ c)", "relative_intensity": 0, "raman_active": false, "kinetic_energy": "I 95%"}, {"frequency_cm-1": 81, "symmetry": "Ag", "relative_intensity": null, "raman_active": true, "kinetic_energy": "I 92%", "motion": "stretches Ag–I"}, {"frequency_cm-1": 98, "symmetry": "Eu (⊥ c)", "relative_intensity": 17, "raman_active": false, "kinetic_energy": "I 67%, Ag 32%", "motion": "stretches Ag–I"}, {"frequency_cm-1": 99, "symmetry": "Eg", "relative_intensity": null, "raman_active": true, "kinetic_energy": "I 69%, Ag 29%", "motion": "stretches Ag–I"}, {"frequency_cm-1": 103, "symmetry": "Ag", "relative_intensity": null, "raman_active": true, "kinetic_energy": "I 100%", "motion": "stretches Ag–I symmetrically"}, {"frequency_cm-1": 107, "symmetry": "Au (∥ c)", "relative_intensity": 0, "raman_active": false, "kinetic_energy": "I 95%", "motion": "stretches Ag–I"}, {"frequency_cm-1": 130, "symmetry": "Ag", "relative_intensity": null, "raman_active": true, "kinetic_energy": "Ag 51%, I 49%", "motion": "stretches Ag–I symmetrically"}, {"frequency_cm-1": 131, "symmetry": "Au (∥ c)", "relative_intensity": 10, "raman_active": false, "kinetic_energy": "Ag 53%, I 47%", "motion": "stretches Ag–I"}]}, "ground_state": {"method": "r²SCAN+rVV10", "program": "dft", "energy_above_hull_meV_per_atom": 0, "magnetic_order": "none"}, "notes_on_the_results": {"notes": ["The Born charges, as means over directions and each element's atoms, are 2.19 for Tl, 1.32 for Ag and −1.90 for I.", "The remaining notes are on the crystal's structure and ground state.", "The ground state's band edges weren't searched for again with spin–orbit coupling, so its gap with that may be too wide."]}, "run_times": {"this_property": ["r²SCAN+rVV10 finite-difference Γ-point phonons with their ground state (18 atoms, 3×3×3 k-mesh): 88 s on 16 vCPUs (AMD EPYC).", "r²SCAN DFPT permittivity and Born charges with their ground state (18 atoms, 3×3×3 k-mesh, further k-points of its own for the field's response): 69 s on 16 vCPUs (AMD EPYC).", "Together these used 42 vCPU-minutes."]}}